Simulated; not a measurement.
{"formula": "Fe2Ir", "space_group": "C2/m", "property": "orbital make-up of the electronic states", "method": {"name": "r²SCAN, with Löwdin's projections of the states", "program": "our DFT code", "known_error": "In our tests on 61 crystals, our DFT code and VASP agreed within 0.05 eV on a centre and 1 point on a share nine times in ten, but another choice of orbitals often changes a share by 10 to 60% of itself, and typically moves a centre by 0.1 eV, or by 0.3 for an early metal's d and 0.7 for a metal's p."}, "notes": ["Our DFT code projects the states on free atoms' orbitals, made orthogonal by Löwdin's method, and our own script averages over energy, so counts and shares are approximate.", "A shell's centre is the mean energy of the middle 80% of its filled states, over all its element's atoms, and its marks are the means around their 10% and 90% points. Its count includes its share of the bonds, so a formally empty shell has one too.", "Energies are from the Fermi level, and states are counted down to −12 eV. A shell may have gaps between its marks, so its centre is a mean and needn't be a level. Weight in a distant band can pull a mark far out, and the centre too.", "Densities of states are of both spins, and are converged to about 5%, except beside narrow peaks and in dips. Those at the Fermi level are averaged over about 0.1 eV, so beside a steep edge they take in its tail.", "The rest of the states lies in shells that aren't named, such as most elements' outer s, or in no orbital, as between the atoms. Most metals' empty p shells aren't projected on, so their neighbours' counts and shares take in part of that weight.", "These states are calculated without spin–orbit coupling, which would split Ir 5d.", "The remaining notes are on the crystal's structure and ground state.", "r²SCAN puts the magnetic metals Cr, Fe and Co too low in energy beside many of their compounds, so one that has been made can seem unstable, most of all where that element is among its competing phases.", "The magnetic orders were compared without spin–orbit coupling, which is strong on Ir, and can change which is lowest.", "r²SCAN can give a metal moments that are too large, or that the real one lacks, and can choose the wrong order."], "structure": {"cell": {"a": 9.436, "b": 2.914, "c": 5.962, "beta": 107.79}, "sites": [["Fe", "2a", 0, 0, 0], ["Fe", "2c", 0, 0, 0.5], ["Fe", "4i", 0.3359, 0, 0.164], ["Ir", "4i", 0.3383, 0, 0.679]], "relaxed_in": "r²SCAN", "starting_structure": "a calculated one from the Alexandria database"}, "values": {"filled_shells": {"Fe 3d": {"electrons_per_atom": 6.6, "centre_eV": -3.03, "lower_mark_eV": -5.2, "upper_mark_eV": -1.0}, "Ir 5d": {"electrons_per_atom": 8.1, "centre_eV": -3.54, "lower_mark_eV": -5.9, "upper_mark_eV": -1.0}}, "states_at_the_fermi_level_per_eV_per_atom": 0.5, "mean_states_per_eV_per_atom_in_ranges_from_the_fermi_level": {"−1.5 to 0 eV": 0.96, "−0.3 to 0 eV": 0.54, "0 to 0.3 eV": 0.56, "0 to 1.5 eV": 0.72}, "shares_at_the_fermi_level_percent": {"Fe 3d": 54, "Ir 5d": 33, "the rest": 13}, "states_at_the_fermi_level_per_eV_per_atom_of_its_element": {"Fe 3d": 0.41, "Ir 5d": 0.5}}, "ground_state": {"method": "r²SCAN", "program": "our DFT code", "energy_above_hull_meV_per_atom": 62, "magnetic_order": "ferromagnetic"}, "notes_on_the_results": {"notes": ["Within 1.5 eV of the Fermi level the density of states, per eV and atom and averaged over about 0.1 eV, is highest (1.39) at −1.40 eV. Within 1.5 eV of the Fermi level it is lowest (0.50) at the Fermi level.", "The remaining notes are on the crystal's structure and ground state.", "The crystal's relaxation began in space group Cm with 6 atoms in the primitive cell, and ended within 0.03 Å of the higher symmetry of space group C2/m.", "Another structure of this formula, one from Alexandria in space group Cmcm, lies 43 meV per atom below the crystal."]}, "run_times": {"this_property": ["Our DFT code, r²SCAN single point with density of states (6 atoms, 1,014 k-points, 6,912-point k-mesh for the density of states, spin-polarised): 83 s on 16 vCPUs (AMD EPYC)."]}}